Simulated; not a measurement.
{"material": "amorphous SiO₂/largely crystalline HfO₂ with an oxide layer of 50% Gd and 50% Nb", "family": "dipole layers between amorphous silica and largely crystalline hafnia", "design": {"dopant": "Nb", "codopant": "Gd", "share": 50}, "added_cations_1e14_per_cm2": {"Gd": 3.63, "Nb": 3.63}, "method": "Learned potentials made this structure. NEP89 quenched the two films, and PET-MAD relaxed them, and then, with every mass set to 25 u, melted the middle of the stack at 5000 K, held it at 3200 K for 4.5 ps, cooled it to 1400 K in 9 ps and then to 100 K, and relaxed it. r²SCAN in VASP at 420 eV (PAW, Γ point, dipole correction) then relaxed it for up to 12 steps, towards 0.12 eV/Å. Atoms tagged 0 stayed where the potentials put them, and those tagged 2 moved as one body. A threshold shift is the vacuum step of a blank, which is the same stack with a layer of HfO₂, less this stack's. The learned potential is poor for open 4f shells, so it melted Y in place of Gd, and only the DFT relaxation tells the two apart. There Gd is trivalent, with its 4f electrons held in the core, so their levels are left out of the gap. Our DFT code has no PAW file of Eu, Gd or Yb with 4f in the core, so VASP calculated these cells. The undoped ones are our DFT code's.", "check_against_measurements": "This method missed its check: for six elements, differences between mean shifts were 0.32 V off, where 0.25 was allowed and predicting no change gives 0.44. That supports a large change's direction, and not its size. The other quantities are unchecked. Measured with Gd alone, in other stacks: about −0.35 V from a cap of unknown dose, though +0.11 V without the gate's silicon overlayer (Caraveo-Frescas et al., Applied Physics Letters, 2012). No measured shift was compared for Nb.", "limits": "There is no silicon channel, gate metal or fixed charge, and the layer was put at the interface by hand. The potentials have no explicit long-range electrostatics. PET-MAD's energies favour large dipoles more than r²SCAN's do, so it probably exaggerates differences between layers. The slab's free faces can set its gap. The melt's height is fixed by an assumed volume for each oxide, which the added thickness mostly repeats.", "note": "This is one small glass. Its step scatters from glass to glass by 0.6 to 1.2 V, depending on the layer, so only the mean of many is a prediction. A state's shares are of its weight inside VASP's PAW spheres, and another division would give other shares.", "zero_of_the_shifts": "The blank only adds HfO₂ to HfO₂, which should shift nothing, yet its vacuum step lies 0.26 ± 0.05 V from that of the stack with no layer, for an unknown cause. So the zero of these shifts is unsure by about that much, and those from the blank were mostly more negative than the measured ones. This layer's mean shift is negative from the blank and positive from the stack with no layer, so the calculation doesn't show which way it moves a threshold.", "threshold_shift_of_all_cells_V": {"mean": -0.213, "standard_error": 0.074, "cells": 127, "mean_from_the_stack_with_no_layer": 0.05}, "r2SCAN": {"vacuum_step_hafnia_less_silica_eV": -3.173, "slab_gap_eV": 0.563, "highest_filled_state_shares": {"O": 0.97, "Si": 0.03, "Hf": 0.0, "Nb": 0.0, "Gd": 0.0}, "lowest_empty_state_shares": {"O": 0.17, "Si": 0.0, "Hf": 0.05, "Nb": 0.77, "Gd": 0.01}, "threshold_shift_V": 1.629, "largest_force_left_eV_per_angstrom": 0.467, "dopants": {"Gd": {"effective_coordination_number": 6.04, "oxygen_bond_angstrom": 2.327, "share_of_its_oxygens_on_Si": 0.45, "share_of_its_oxygens_on_Hf": 0.41}, "Nb": {"effective_coordination_number": 4.47, "oxygen_bond_angstrom": 1.939, "share_of_its_oxygens_on_Si": 0.21, "share_of_its_oxygens_on_Hf": 0.63}}, "Si_O_Si_bridges": 43, "oxygens_on_one_Si": 10, "O_O_bonds": 0}, "structure_from_the_learned_potentials": {"cell_angstrom": [10.5, 10.5, 30.0], "elements": "O Si Si Si O O O Si O O O O O O O Si O O Si Si O O Si O O Si O O Si O Si O Si O Si O O O Si O O O O O Si Si O O O Si O O O O Si O O Si O O O O O Si O Si O Si Si Si O O O O O Hf O Hf O O Hf Hf Hf Hf Hf O O O Hf O O O O Hf O Hf O O O O O O O O O O O O O Hf O Hf Hf O Hf Hf O O O O Hf Hf O O O Hf O O Hf O Hf Hf Hf O O O Hf O O O O Hf O O Nb O O O O O O O Gd Nb O Gd O Gd O O Nb Gd O Nb O O O O", "tags": "111010100110101011000100100011101000011111101111011010101000010100111010111121111111212121222221221212221222122122211111211122211122221122122121111111111111111111111111", "positions_angstrom": [[1.347, 9.128, 11.764], [7.453, 9.415, 10.605], [2.604, 8.381, 10.98], [6.634, 8.382, 7.733], [4.513, 10.128, 13.202], [3.826, 2.789, 9.048], [8.851, 10.168, 10.373], [9.465, 2.589, 8.501], [0.504, 2.255, 8.037], [8.775, 6.017, 12.817], [2.106, 7.594, 9.697], [0.215, 10.23, 7.994], [7.734, 8.162, 11.618], [9.564, 5.928, 6.313], [6.31, 10.32, 11.33], [0.152, 10.073, 6.359], [3.204, 4.18, 13.84], [7.314, 3.638, 11.478], [8.408, 1.641, 6.064], [4.251, 2.934, 7.508], [5.741, 6.997, 7.735], [4.228, 1.417, 11.239], [5.97, 5.375, 7.656], [7.142, 5.053, 6.592], [6.329, 5.994, 11.609], [5.689, 0.572, 6.326], [8.088, 7.968, 7.19], [10.138, 7.206, 8.624], [9.89, 0.847, 10.828], [2.914, 7.476, 12.417], [6.247, 4.624, 10.71], [8.391, 1.663, 7.699], [3.739, 2.858, 10.666], [6.766, 9.087, 9.175], [2.854, 0.858, 6.372], [1.548, 0.157, 5.7], [4.211, 0.313, 5.656], [0.934, 0.741, 10.207], [0.835, 6.489, 9.51], [8.832, 3.022, 13.752], [4.78, 4.046, 11.095], [0.439, 7.265, 13.552], [2.369, 3.193, 11.494], [4.683, 4.481, 7.209], [10.388, 6.059, 12.536], [3.672, 9.593, 14.549], [6.785, 4.31, 14.122], [9.338, 2.212, 10.08], [3.076, 2.492, 6.447], [7.365, 3.227, 13.043], [1.399, 5.119, 9.021], [6.43, 4.784, 9.091], [0.156, 6.466, 11.027], [9.149, 4.119, 8.104], [7.394, 6.876, 12.532], [2.651, 0.53, 7.982], [3.884, 9.336, 10.734], [9.586, 7.378, 7.09], [9.504, 0.503, 5.665], [8.792, 3.213, 5.665], [6.974, 1.133, 5.475], [0.661, 4.685, 12.939], [6.045, 9.573, 6.82], [4.732, 10.434, 11.589], [5.433, 1.809, 7.362], [8.686, 4.574, 6.61], [9.888, 0.851, 12.422], [1.62, 8.268, 13.122], [1.912, 3.623, 13.011], [1.196, 0.878, 8.616], [1.187, 10.308, 20.55], [10.424, 8.464, 6.193], [10.149, 2.066, 19.031], [6.276, 1.754, 18.058], [1.382, 3.202, 20.775], [8.519, 5.926, 18.353], [10.137, 1.361, 22.71], [3.294, 3.455, 20.082], [5.105, 7.601, 20.907], [8.314, 2.497, 20.893], [5.596, 3.83, 17.4], [9.91, 3.654, 20.327], [10.322, 8.722, 20.317], [6.626, 8.869, 19.974], [6.637, 5.14, 24.098], [2.321, 5.894, 18.795], [4.888, 9.092, 24.463], [8.28, 7.407, 16.854], [4.889, 7.724, 22.992], [7.643, 4.402, 17.178], [3.133, 3.89, 22.512], [6.637, 6.608, 22.704], [10.14, 3.889, 22.515], [10.137, 5.138, 24.101], [3.135, 1.36, 22.707], [7.46, 0.239, 17.307], [4.884, 3.843, 24.463], [1.39, 9.089, 24.464], [8.468, 5.19, 20.351], [10.136, 6.608, 22.708], [7.777, 0.106, 19.428], [1.389, 3.842, 24.475], [1.386, 1.031, 24.525], [8.387, 1.035, 24.524], [10.28, 4.72, 18.586], [8.383, 6.287, 24.522], [6.644, 3.887, 22.515], [4.888, 1.033, 24.517], [6.298, 3.86, 19.422], [4.888, 2.474, 22.991], [6.644, 9.137, 22.509], [9.96, 8.453, 16.957], [1.386, 7.723, 22.99], [1.386, 6.285, 24.522], [8.388, 7.726, 22.99], [3.175, 6.981, 20.218], [1.918, 4.506, 16.362], [6.595, 7.129, 13.925], [8.403, 8.201, 20.829], [1.344, 7.534, 20.918], [10.137, 10.386, 24.095], [3.33, 10.316, 20.599], [4.776, 2.398, 20.923], [9.86, 2.709, 16.13], [3.139, 6.609, 22.708], [6.639, 10.389, 24.094], [10.139, 9.138, 22.508], [10.004, 7.321, 18.744], [6.582, 1.738, 20.045], [5.366, 10.456, 20.43], [1.386, 2.476, 22.999], [8.389, 2.478, 22.997], [3.136, 10.385, 24.094], [8.392, 3.843, 24.474], [5.302, 5.583, 16.317], [6.404, 9.1, 17.968], [3.136, 5.138, 24.099], [6.641, 1.36, 22.704], [2.802, 1.365, 19.415], [4.889, 6.285, 24.525], [8.39, 9.092, 24.465], [6.375, 5.418, 20.646], [3.136, 9.137, 22.507], [4.952, 2.781, 15.733], [0.988, 0.893, 18.746], [1.464, 1.073, 16.983], [2.052, 9.339, 14.282], [1.439, 2.366, 13.994], [9.793, 5.384, 16.058], [9.172, 10.156, 16.181], [3.77, 3.511, 18.148], [4.292, 5.222, 20.481], [10.079, 1.221, 14.449], [5.81, 1.233, 14.898], [4.253, 8.234, 15.149], [4.91, 5.498, 14.144], [6.384, 10.059, 15.6], [6.14, 7.777, 16.139], [3.872, 0.508, 15.371], [6.77, 6.699, 19.144], [8.73, 3.963, 15.601], [2.721, 2.526, 15.855], [7.366, 1.829, 15.786], [1.069, 5.676, 17.37], [3.285, 8.789, 19.411], [10.446, 9.728, 18.498], [6.45, 1.855, 13.233], [1.07, 7.377, 16.524]]}, "structure_after_r2SCAN": {"cell_angstrom": [10.5, 10.5, 30.0], "elements": "O Si Si Si O O O Si O O O O O O O Si O O Si Si O O Si O O Si O O Si O Si O Si O Si O O O Si O O O O O Si Si O O O Si O O O O Si O O Si O O O O O Si O Si O Si Si Si O O O O O Hf O Hf O O Hf Hf Hf Hf Hf O O O Hf O O O O Hf O Hf O O O O O O O O O O O O O Hf O Hf Hf O Hf Hf O O O O Hf Hf O O O Hf O O Hf O Hf Hf Hf O O O Hf O O O O Hf O O Nb O O O O O O O Gd Nb O Gd O Gd O O Nb Gd O Nb O O O O", "tags": "111010100110101011000100100011101000011111101111011010101000010100111010111121111111212121222221221212221222122122211111211122211122221122122121111111111111111111111111", "positions_angstrom": [[1.414, 9.231, 11.616], [7.531, 9.467, 10.54], [2.657, 8.494, 10.815], [6.634, 8.382, 7.733], [4.615, 10.287, 13.099], [3.826, 2.789, 9.048], [8.92, 10.212, 10.319], [9.465, 2.589, 8.501], [0.504, 2.255, 8.037], [8.896, 6.102, 12.884], [2.145, 7.705, 9.556], [0.215, 10.23, 7.994], [7.87, 8.212, 11.55], [9.564, 5.928, 6.313], [6.382, 10.361, 11.268], [0.152, 10.073, 6.359], [3.266, 4.273, 13.686], [7.361, 3.788, 11.292], [8.408, 1.641, 6.064], [4.251, 2.934, 7.508], [5.741, 6.997, 7.735], [4.298, 1.553, 11.222], [5.97, 5.375, 7.656], [7.142, 5.053, 6.592], [6.367, 6.113, 11.601], [5.689, 0.572, 6.326], [8.088, 7.968, 7.19], [10.138, 7.206, 8.624], [9.927, 0.902, 10.833], [2.988, 7.578, 12.277], [6.23, 4.74, 10.671], [8.391, 1.663, 7.699], [3.744, 2.972, 10.633], [6.766, 9.087, 9.175], [2.854, 0.858, 6.372], [1.548, 0.157, 5.7], [4.211, 0.313, 5.656], [0.964, 0.795, 10.209], [0.923, 6.508, 9.412], [8.918, 3.31, 13.396], [4.758, 4.2, 11.098], [0.513, 7.456, 13.463], [2.355, 3.294, 11.398], [4.683, 4.481, 7.209], [10.506, 6.224, 12.453], [3.745, 9.675, 14.411], [6.833, 4.479, 13.897], [9.346, 2.253, 10.09], [3.076, 2.492, 6.447], [7.402, 3.348, 12.834], [1.536, 5.162, 9.022], [6.43, 4.784, 9.091], [0.247, 6.59, 10.961], [9.149, 4.119, 8.104], [7.496, 6.977, 12.489], [2.651, 0.53, 7.982], [3.936, 9.467, 10.627], [9.586, 7.378, 7.09], [9.504, 0.503, 5.665], [8.792, 3.213, 5.665], [6.974, 1.133, 5.475], [0.729, 4.868, 12.957], [6.045, 9.573, 6.82], [4.803, 10.557, 11.465], [5.433, 1.809, 7.362], [8.686, 4.574, 6.61], [9.897, 0.891, 12.422], [1.708, 8.425, 12.981], [1.939, 3.741, 12.9], [1.196, 0.878, 8.616], [1.129, 10.518, 20.002], [10.424, 8.464, 6.193], [9.934, 2.241, 18.465], [6.418, 1.854, 17.52], [1.306, 3.282, 20.207], [8.549, 6.244, 17.912], [10.064, 1.628, 22.11], [3.22, 3.787, 19.486], [4.971, 7.937, 20.369], [8.233, 2.733, 20.346], [5.706, 3.989, 16.84], [9.847, 3.836, 19.765], [10.262, 8.927, 19.744], [6.544, 9.129, 19.568], [6.564, 5.407, 23.499], [2.267, 5.704, 18.679], [4.815, 9.359, 23.864], [8.223, 7.957, 16.718], [4.815, 7.991, 22.393], [7.603, 4.978, 16.524], [3.059, 4.157, 21.913], [6.563, 6.875, 22.104], [10.067, 4.157, 21.916], [10.063, 5.406, 23.502], [3.062, 1.628, 22.108], [7.563, 0.213, 16.888], [4.811, 4.11, 23.864], [1.316, 9.356, 23.865], [8.453, 5.42, 19.858], [10.063, 6.876, 22.109], [7.766, 0.245, 19.049], [1.316, 4.109, 23.876], [1.313, 1.299, 23.926], [8.313, 1.302, 23.924], [10.179, 4.884, 18.106], [8.31, 6.554, 23.923], [6.571, 4.155, 21.916], [4.815, 1.3, 23.918], [6.388, 4.012, 18.818], [4.814, 2.741, 22.392], [6.571, 9.404, 21.91], [10.105, 8.513, 16.387], [1.313, 7.991, 22.39], [1.312, 6.552, 23.923], [8.314, 7.993, 22.391], [3.131, 7.16, 19.762], [1.878, 4.623, 16.046], [6.761, 7.238, 13.886], [8.357, 8.327, 20.26], [1.298, 7.782, 20.374], [10.064, 10.653, 23.496], [3.245, 10.509, 19.948], [4.732, 2.729, 20.329], [9.759, 3.467, 15.725], [3.065, 6.877, 22.108], [6.566, 10.656, 23.495], [10.066, 9.405, 21.909], [10.179, 7.459, 18.266], [6.524, 1.932, 19.482], [5.256, 10.739, 19.924], [1.313, 2.744, 22.4], [8.316, 2.745, 22.397], [3.063, 10.652, 23.495], [8.319, 4.111, 23.874], [5.08, 5.653, 15.894], [6.167, 9.356, 17.678], [3.062, 5.405, 23.5], [6.567, 1.627, 22.105], [2.738, 1.553, 18.757], [4.815, 6.553, 23.926], [8.317, 9.359, 23.866], [6.394, 5.529, 20.068], [3.063, 9.404, 21.908], [5.137, 2.795, 15.316], [0.857, 1.118, 18.213], [1.204, 1.334, 16.403], [2.137, 9.482, 14.13], [1.466, 2.506, 13.843], [9.819, 6.177, 15.88], [9.297, 10.21, 15.744], [3.893, 3.648, 17.628], [4.357, 5.46, 20.0], [10.004, 1.528, 14.435], [5.916, 1.181, 14.558], [4.285, 8.221, 14.807], [4.775, 5.888, 13.691], [6.456, 9.975, 15.299], [6.064, 7.78, 16.069], [3.976, 0.514, 15.312], [6.652, 6.822, 18.573], [8.766, 4.711, 14.944], [2.89, 2.663, 15.575], [7.603, 1.666, 15.335], [1.112, 5.873, 17.05], [3.152, 8.922, 18.844], [10.416, 9.872, 17.95], [6.546, 1.966, 12.928], [1.45, 7.588, 16.333]]}, "run_times": ["melt and quench of 2 cells with the learned potential PET-MAD, 64 runs (168 atoms): 2,176 to 6,065 s each on 4 vCPUs (AMD EPYC, Intel Xeon).", "r²SCAN relaxation in VASP, 128 runs (168 atoms): 936 to 8,833 s each on 16 vCPUs (AMD EPYC, Intel Xeon).", "HSE06 single point in VASP, 4 runs (168 atoms): 1,689 to 2,091 s each on 16 vCPUs (AMD EPYC)."]}